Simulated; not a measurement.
{"formula": "Ta3VMo8", "space_group": "Immm", "property": "electric field gradients and quadrupole couplings", "method": {"name": "r²SCAN", "program": "dft", "known_error": "In our tests on 74 crystals, 83 quadrupole couplings of various elements lay typically 10% from the measured ones, and within 25% four times in five, though small ones can be far off."}, "notes": ["Spin–orbit coupling is left out, which can move the gradients at and beside Ta. In our tests it moved some heavy elements' by next to nothing, and Bi's in Bi₂Se₃ by over half."], "caution": "Some of these results are doubtful; see the notes after them.", "values": {"sites": null}, "structure": {"cell": {"a": 4.483, "b": 8.949, "c": 9.544}, "sites": [["Ta", "2a", 0, 0, 0], ["Ta", "4h", 0, 0.2483, 0.5], ["V", "2d", 0.5, 0, 0.5], ["Mo", "4i", 0, 0, 0.3322], ["Mo", "4j", 0.5, 0, 0.1721], ["Mo", "8l", 0, 0.2526, 0.1695]], "relaxed_in": "r²SCAN", "starting_structure": "a calculated one from the Alexandria database"}, "ground_state": {"method": "r²SCAN", "program": "dft", "energy_above_hull_meV_per_atom": 15, "magnetic_order": "none"}, "notes_on_the_results": {"notes": ["The gradients are for atoms at rest. Vzz is the tensor's principal value of largest size, in 10²¹ V/m², and η its asymmetry. C_Q is the size of eQVzz/h, for ⁵¹V, which has spin 7/2 and Q = −52 mb (Stone, IAEA, INDC(NDS)-0833, 2021). A site's number counts its element's sites in the structure's order. None is given as a value, since a gradient at V didn't settle.", "The gradient at V didn't settle, since its Vzz of about +0.13 changes by 0.14 on a coarser mesh of k-points.", "Vzz at other sites: Ta1 +2.02, Ta2 +0.34, Mo1 −0.18 (with η = 0.97, so of unsure sign), Mo2 +0.32, Mo3 −0.33. Vzz at Ta and Mo is unsure, since it changes much with the k-points.", "At another element's site that isn't called unsure, a coarser mesh of k-points may change the gradient by up to a quarter, or by 0.04 × 10²¹ V/m² where it is small."]}, "run_times": {"this_property": ["r²SCAN single point with electric field gradients, 2 runs (12 atoms): 10 s (540 k-points) and 12 s (1,029 k-points) on 16 vCPUs (AMD EPYC)."]}}